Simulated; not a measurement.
{"formula": "Sc5RhCu4", "space_group": "P4/mmm", "property": "electric field gradients and quadrupole couplings", "method": {"name": "r²SCAN", "program": "dft", "known_error": "In our tests on 74 crystals, 83 quadrupole couplings of various elements lay typically 10% from the measured ones, and within 25% four times in five, though small ones can be far off."}, "notes": ["The gradients are for atoms at rest. Vzz is the tensor's principal value of largest size. A coupling is the size of eQVzz/h, for the isotope's tabulated quadrupole moment Q (Stone, IAEA, INDC(NDS)-0833, 2021). A site's number counts its element's sites in the structure's order."], "caution": "Some of these results are doubtful; see the notes after them.", "values": {"sites": {"Sc1": {"Vzz_1e21_V_per_m2": 0.07, "asymmetry": 0.0, "isotope": "45Sc", "quadrupole_coupling_size_MHz": 0.386, "highest_NQR_line_MHz": 0.083}, "Sc2": {"Vzz_1e21_V_per_m2": -0.48, "asymmetry": 0.0, "isotope": "45Sc", "quadrupole_coupling_size_MHz": 2.58, "highest_NQR_line_MHz": 0.552}, "Sc3": {"Vzz_1e21_V_per_m2": -0.36, "asymmetry": 0.0, "isotope": "45Sc", "quadrupole_coupling_size_MHz": 1.92, "highest_NQR_line_MHz": 0.412}, "Rh": {"Vzz_1e21_V_per_m2": -0.7, "asymmetry": 0.0}, "Cu1": {"Vzz_1e21_V_per_m2": -0.12, "asymmetry": 0.0, "Vzz_axis": "along c", "isotope": "63Cu", "quadrupole_coupling_size_MHz": 0.661, "highest_NQR_line_MHz": 0.33}, "Cu2": {"Vzz_1e21_V_per_m2": 0.48, "asymmetry": 0.0, "Vzz_axis": "along c", "isotope": "63Cu", "quadrupole_coupling_size_MHz": 2.55, "highest_NQR_line_MHz": 1.28}}}, "structure": {"cell": {"a": 3.22, "c": 16.279}, "sites": [["Sc", "1a", 0, 0, 0], ["Sc", "2g", 0, 0, 0.2004], ["Sc", "2g", 0, 0, 0.4012], ["Rh", "1d", 0.5, 0.5, 0.5], ["Cu", "2h", 0.5, 0.5, 0.0987], ["Cu", "2h", 0.5, 0.5, 0.3008]], "relaxed_in": "r²SCAN", "starting_structure": "a calculated one from the Alexandria database"}, "ground_state": {"method": "r²SCAN", "program": "dft", "energy_above_hull_meV_per_atom": 5, "magnetic_order": "none"}, "notes_on_the_results": {"notes": ["At Cu1, a coarser mesh of k-points changes the gradient by 26%.", "By Löwdin's projections, Cu1's d orbitals hold 9.68 electrons, and dxy + dx²−y² − (dxz + dyz)/2 − dz² is 0.00, with z along the axis of Vzz; Cu2's d orbitals hold 9.69 electrons, and dxy + dx²−y² − (dxz + dyz)/2 − dz² is 0.00, with z along the axis of Vzz. These counts move charge from anions to cations, so they compare only between sites with like neighbours, and to about 0.03 electron. A positive imbalance makes Vzz more positive, but uneven p orbitals, which aren't counted, often outweigh it.", "At Sc1, Sc2, Sc3 and Rh, a coarser mesh of k-points may change the gradient by up to a quarter, or by 0.04 × 10²¹ V/m² where it is small."]}, "run_times": {"this_property": ["r²SCAN single point with electric field gradients, 2 runs (10 atoms): 12 s (1,176 k-points) and 20 s (2,352 k-points) on 16 vCPUs (AMD EPYC).", "r²SCAN single point (10 atoms, 484 k-points): 29 s on 4 vCPUs (AMD EPYC).", "Together these used 10 vCPU-minutes."]}}